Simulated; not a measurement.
{"formula": "Tl4PaSe4", "space_group": "C2/m", "property": "orbital make-up of the electronic states", "method": {"name": "r²SCAN+rVV10, with Löwdin's projections of the states", "program": "our DFT code", "known_error": "In our tests on 61 crystals, our DFT code and VASP agreed within 0.05 eV on a centre and 1 point on a share nine times in ten, but another choice of orbitals often changes a share by 10 to 60% of itself, and typically moves a centre by 0.1 eV, or by 0.3 for an early metal's d and 0.7 for a metal's p."}, "notes": ["Our DFT code projects the states on free atoms' orbitals, made orthogonal by Löwdin's method, and our own script averages over energy, so counts and shares are approximate.", "A shell's centre is the mean energy of the middle 80% of its filled states, over all its element's atoms, and its marks are the means around their 10% and 90% points. Its count includes its share of the bonds, so a formally empty shell has one too.", "Energies are from the valence-band top, and states are counted down to −12 eV, or −17 for Tl 6s, Tl 6p, Pa 6d and Se 4p. A shell may have gaps between its marks, so its centre is a mean and needn't be a level. Weight in a distant band can pull a mark far out, and the centre too.", "In reality the 5f states of Pa are much changed by spin–orbit coupling and by correlation, which are left out, so their figures are only a rough guide.", "The shares of the highest filled and the lowest empty state are means over any states that are degenerate with them. Those within 0.3 eV can differ, since a flatter band nearby can outweigh that state.", "The rest of the states lies in shells that aren't named, such as most elements' outer s, or in no orbital, as between the atoms. Most metals' empty p shells aren't projected on, so their neighbours' counts and shares take in part of that weight.", "The d shell of Pa is wide enough to take in part of the neighbours' states, so its weight in the filled states can be too high.", "These states are calculated without spin–orbit coupling, which would split Se 4p and Tl 6p, and could mix or swap the make-up of the band edges.", "The remaining notes are on the crystal's structure and ground state.", "Few compounds of Pa have been made, so a missing competing phase is likelier than usual.", "A partly filled 5f shell has several states in r²SCAN, and a calculation can end in one that is up to 0.1 eV per atom above the lowest, with another gap and another ranking of the magnetic orders.", "r²SCAN puts the filled 5f levels of protactinium too high and the empty ones too low, so the real gap may be much wider than r²SCAN's.", "The ground state's two gaps alone don't show whether spin–orbit coupling has inverted the bands.", "With spin–orbit coupling a gap in r²SCAN+rVV10 is usually too narrow, unless the bands are inverted, so it needn't be nearer the real one than the gap without.", "r²SCAN+rVV10 can choose the wrong magnetic order, or give one to a crystal that really has none."], "caution": "The crystal's structure or ground state is in some doubt; see the notes after the results.", "values": {"filled_shells": {"Tl 6s": {"electrons_per_atom": 1.8, "centre_eV": -5.58, "lower_mark_eV": -7.3, "upper_mark_eV": -2.0}, "Tl 6p": {"electrons_per_atom": 1.1, "centre_eV": null, "lower_mark_eV": null, "upper_mark_eV": -2.1}, "Pa 6d": {"electrons_per_atom": 2.4, "centre_eV": null, "lower_mark_eV": null, "upper_mark_eV": -2.3}, "Pa 5f": {"electrons_per_atom": 1.8, "centre_eV": -0.98, "lower_mark_eV": -2.9, "upper_mark_eV": 0.0}, "Se 4p": {"electrons_per_atom": 4.4, "centre_eV": -3.01, "lower_mark_eV": -5.4, "upper_mark_eV": -1.9}}, "shares_within_0.3_eV_of_the_valence_band_top_percent": {"Pa 5f": 97, "Tl 6p": 1, "Se 4p": 1}, "shares_within_0.3_eV_of_the_conduction_band_bottom_percent": {"Tl 6p": 44, "Pa 5f": 34, "Pa 6d": 6, "Se 4p": 5, "Tl 6s": 4, "the rest": 6}, "shares_of_the_highest_filled_state_percent": {"Pa 5f": 98, "Se 4p": 1}, "shares_of_the_lowest_empty_state_percent": {"Tl 6p": 61, "Pa 5f": 13, "Se 4p": 9, "Tl 6s": 5, "Pa 6d": 3, "the rest": 10}}, "structure": {"cell": {"a": 14.08, "b": 4.282, "c": 10.658, "beta": 120.97}, "sites": [["Tl", "4i", 0.187, 0, 0.7552], ["Tl", "4i", 0.4208, 0, 0.6], ["Pa", "2a", 0, 0, 0], ["Se", "4i", 0.1733, 0, 0.298], ["Se", "4i", 0.3901, 0, 0.0584]], "relaxed_in": "r²SCAN+rVV10", "starting_structure": "a calculated one from the Alexandria database"}, "ground_state": {"method": "r²SCAN+rVV10", "program": "our DFT code", "energy_above_hull_meV_per_atom": 0, "magnetic_order": "antiferromagnetic"}, "notes_on_the_results": {"notes": ["Part of Tl 6p lies far down, among the s bands, which pull its lower mark down to −12.9 eV, and can pull its centre too, which comes out at −4.65 eV, so neither is given as a value.", "Part of Pa 6d lies far down, among the s bands, which pull its lower mark down to −13.4 eV, and can pull its centre too, which comes out at −4.84 eV, so neither is given as a value.", "The remaining notes are on the crystal's structure and ground state.", "The ground state's moments on protactinium are the spins alone, without the orbital moments that spin–orbit coupling brings. The real moments on protactinium, and their order, may be quite different, or they may vanish."]}, "run_times": {"this_property": ["Our DFT code, r²SCAN+rVV10 single point with density of states (18 atoms, 80 k-points, 336-point k-mesh for the density of states, spin-polarised): 4.9 min on 16 vCPUs (Intel Xeon)."]}}